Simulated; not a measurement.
{"formula": "FrAuNpSe3", "space_group": "Cmcm", "property": "electric field gradients and quadrupole couplings", "method": {"name": "r²SCAN+rVV10", "program": "dft", "known_error": "These runs use the DFT code's usual PAW data, as the ground state did."}, "notes": ["The gradients are for atoms at rest. Vzz is the tensor's principal value of largest size. A coupling is the size of eQVzz/h, for the isotope's tabulated quadrupole moment Q (Stone, IAEA, INDC(NDS)-0833, 2021). A site's number counts its element's sites in the structure's order.", "Spin–orbit coupling is left out, which can move the gradients at and beside Au and Np. In our tests it moved some heavy elements' by next to nothing, and Bi's in Bi₂Se₃ by over half.", "We haven't compared a gradient at Fr with measurement, so the known error doesn't cover it.", "The gradients are those of the magnetic state, whose order, uneven filling of the orbitals or slight distortion can give a site a gradient or an asymmetry that the structure's symmetry forbids. Where it makes a site's atoms differ, the largest is given. An NQR line leaves out the hyperfine field of that order, which would split it.", "The remaining notes are on the crystal's structure and ground state.", "Nearly all the compounds of Fr from which the hull is built are copies of like elements' compounds, so a missing competing phase is likelier than usual.", "A partly filled 5f shell has several states in r²SCAN, and a calculation can end in one that is up to 0.1 eV per atom above the lowest, with another gap and another ranking of the magnetic orders.", "The ground state's moments on neptunium are the spins alone, without the orbital moments that spin–orbit coupling brings. The real moments on neptunium, and their order, may be quite different, or they may vanish.", "r²SCAN puts the filled 5f levels of neptunium too high and the empty ones too low, so the real gap may be much wider than r²SCAN's.", "r²SCAN+rVV10 can choose the wrong magnetic order, or give one to a crystal that really has none."], "caution": "Some of these results are doubtful; see the notes after them.", "structure": {"cell": {"a": 4.203, "b": 16.094, "c": 10.723}, "sites": [["Fr", "4c", 0, 0.2534, 0.25], ["Au", "4c", 0, 0.5427, 0.25], ["Np", "4a", 0, 0, 0], ["Se", "4c", 0, 0.9407, 0.25], ["Se", "8f", 0, 0.3816, 0.5405]], "relaxed_in": "r²SCAN+rVV10", "starting_structure": "a guess, made by putting other elements into another crystal's structure, with its cell estimated from like compounds, by learned potentials and a fit to DFT's volumes"}, "values": {"sites": {"Fr": {"Vzz_1e21_V_per_m2": 16.2, "asymmetry": 0.51}, "Au": {"Vzz_1e21_V_per_m2": -9.46, "asymmetry": 0.05, "Vzz_axis": "along c", "isotope": "197Au", "quadrupole_coupling_size_MHz": 125, "highest_NQR_line_MHz": 62.6}, "Np": {"Vzz_1e21_V_per_m2": null}, "Se1": {"Vzz_1e21_V_per_m2": 11.9, "asymmetry": 0.94}, "Se2": {"Vzz_1e21_V_per_m2": 18.5, "asymmetry": 0.1}}}, "ground_state": {"method": "r²SCAN+rVV10", "program": "dft", "energy_above_hull_meV_per_atom": 0, "magnetic_order": "ferromagnetic", "kind_of_order_is_decided_in_this_method": false}, "notes_on_the_results": {"notes": ["In 10²¹ V/m², Vzz comes out as +10.9 (asymmetry 0.28) at Np. That isn't given as a value, since the f shell may be partly filled, and this calculation can't be relied on for which of its orbitals are filled.", "The gradient at Au is less sure than the known error says. Those of linear gold(I) were 11 to 38% too small, and those of square-planar gold(III) up to 1.9 mm/s off, most of all where the measured one is near zero.", "Where the asymmetry is near 1, Vzz's sign and axis say little.", "The remaining notes are on the crystal's structure and ground state.", "The magnetic order is undecided, since the states that were compared may fill their orbitals differently."]}, "run_times": {"this_property": ["r²SCAN+rVV10 single point with electric field gradients (12 atoms, 120 k-points, spin-polarised): 5.3 min on 4 vCPUs (Intel Xeon)."]}}